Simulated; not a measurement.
{"property": "binding energies and charge levels of a defect pair", "host": "bulk 2H-WS₂", "formula": "WS2", "space_group": "P6_3/mmc", "defect": "Nb on a site of W next to O on a site of S", "symbol": "Nb_W–O_S", "method": "The defects' values and the gaps are calculated by DFT, and not measured. The main ones are the hybrid HSE06's, with r²SCAN's beside them where those were obtained. The program is the DFT code, a plane-wave PAW code, at 420 eV, with one mean-value k-point in each supercell. In every functional the cell is held at the measured lattice, and the host's sites and the distances between them are r²SCAN's. At each charge r²SCAN relaxed many starts in the small cell (sites, bonds made or broken, spins and random moves), and the best of those in the main cell. HSE06 then relaxed the best few at the charges that might be stable, with further starts where a carrier might settle on one atom. Charged cells have Kumagai and Oba's correction (Phys. Rev. B 89, 195205), by our own code, with the static permittivity. Band edges are the perfect crystal's in the same functional, a hybrid's from a coarse mesh plus r²SCAN's change to a fine one, and they aren't shifted to the measured gap. As a check of the size, r²SCAN's lowest structures were relaxed again in the large cell. There is no spin–orbit coupling, dispersion term or vibrational energy. Each run's spin is collinear and fixed. Open shells with no net spin were tried only on dangling bonds in a covalent crystal, or where some moments had turned over by themselves. Holes on separate anions were mostly tried only with parallel spins, so their net spin is undecided.", "known_error": "Against 60 measured levels of pairs, most of them in Si and none a deep one in an oxide, this method's HSE06 missed by 0.09 eV on average and by at most 0.42, so close levels or spins may be in the wrong order, and 14 of the 60 came out metastable or at or beyond a band's edge. Against 18 measured binding energies HSE06 missed by 0.21 eV on average and by at most 0.74, nearly always binding too strongly. Other functionals' values weren't checked against measurements. Levels in wide-gap oxides and nitrides are probably less sure, since they move with the share of exact exchange. The large cell moved about 95% of r²SCAN's levels and bindings by 0.09 eV or less, though it tends to move a layered host's further. Searching 61 defects again, with three times the random moves, found a lower state in HSE06 for 5 of them, by 0.2 to 0.5 eV, and at 7 of 183 stable charges.", "definitions": "The two parts are nearest neighbours of their kinds of site, and an interstitial lies beside its partner or on an atom beside it. A binding energy is the separate parts' energy less the pair's, so it's positive where they attract. At a fixed charge the parts share it in the cheapest way that their counted states allow, which may leave a hole (h⁺) or an electron (e⁻) to the crystal. At a given Fermi level each has its own stable charge, and electrons come and go at that level. A neutral defect is the lowest of its neutral state and its charged ones with their carriers given to the crystal, at the band's edge or self-trapped. Each charge has the lowest sites, shape and spin that were found for it, so a level may join states on unlike sites. Levels are thermodynamic. Stable charges, structures and unlabelled values are HSE06's. A level at or just beyond an edge is of a localised state, and may lie inside the real gap, above all where HSE06's is too narrow. Another functional's values are for the same charges, from its own valence band, and may lie outside its own gap. They're left out where no such state was obtained in it, or its lowest isn't counted. A state isn't counted if a carrier has over 30% of its weight spread on the far half of the atoms, so shallow, hydrogen-like levels are missing, and such a donor or acceptor shows as charged across the gap. Nor is one in which the host breaks down at an extreme charge, by joining its anions with more holes than the parts bring or by further atoms leaving their sites, though most that have a milder charge's shape do count, as do most pairs with v_O at +2. Such states weren't searched in full. A state's energy is its cell's less the perfect cell's, with its electrons exchanged at the valence band's top and no reservoir for its atoms. Its nearest atoms are in Å from its middle. An atom's moment is the spin in its share of the cell, which can be a neighbour's dangling bond's. A small v is a vacancy.", "notes_with_values_in_HSE06_unless_they_name_another_method": ["Some of these results are doubtful; see the notes after them."], "band_gap_eV": {"HSE06": 1.51, "r2SCAN": 1.09}, "binding_energies": {"at_fixed_charge": [{"reaction": "Nb_W(-1) + O_S(0) → Nb_W–O_S(-1)", "binding_eV": {"HSE06": 0.19, "r2SCAN": 0.18, "r2SCAN_in_the_large_cell": 0.17}}], "by_fermi_level_in_HSE06": [{"fermi_level": "the valence band's top", "reaction": "Nb_W(-1) + O_S(0) → Nb_W–O_S(-1)", "binding_eV": {"HSE06": 0.19}}, {"fermi_level": "mid-gap", "reaction": "Nb_W(-1) + O_S(0) → Nb_W–O_S(-1)", "binding_eV": {"HSE06": 0.19}}, {"fermi_level": "the conduction band's bottom", "reaction": "Nb_W(-1) + O_S(0) → Nb_W–O_S(-1)", "binding_eV": {"HSE06": 0.19}}], "between_neutral_defects_in_HSE06": {"binding_eV": {"HSE06": 0.19}, "with_their_carriers_in_the_crystal": ["Nb_W–O_S(-1)", "Nb_W(-1)"]}, "further_apart_in_r2SCAN": {"charge": -1, "about": "Some pairings beyond nearest neighbours, on the nearest pair's kinds of site, each relaxed once at its spin, with no search. A negative energy means that it's bound more strongly.", "pairings": [{"sites_apart_Å": 3.96, "energy_above_the_nearest_pair_eV": {"r2SCAN": 0.17}}, {"sites_apart_Å": 4.6, "energy_above_the_nearest_pair_eV": {"r2SCAN": 0.21}}, {"sites_apart_Å": 5.06, "energy_above_the_nearest_pair_eV": {"r2SCAN": 0.15}}]}}, "stable_charges_in_HSE06": [-1], "charge_transition_levels": [], "parts_alone": {"Nb_W": {"stable_charges_in_HSE06": [-1], "charge_transition_levels": []}, "O_S": {"stable_charges_in_HSE06": [0], "charge_transition_levels": []}}, "states": [{"method": "HSE06", "charge": -1, "stable_for_fermi_levels_eV": [0.0, 1.51], "net_spin_μB": 0, "structure": "One Nb lies on a 6-fold site of W, with 1 O at 2.09 Å, 5 S at 2.43 to 2.44 Å and 2 W at 3.05 Å. One O lies 0.52 Å from a 3-fold site of S, with 2 W at 2.05 Å and 1 Nb at 2.09 Å. Those two atoms are 2.09 Å apart.", "energy_eV": {"HSE06": 6167.124}, "of_which_Kumagai_Oba_correction_eV": 0.229, "nearest_atoms": ["Nb 0.00 0.90 0.53", "O 0.00 -0.90 -0.53", "W -1.52 -1.74 0.56", "W 1.52 -1.74 0.55", "S -1.59 1.90 2.08", "S 1.59 1.90 2.07", "S 0.00 -0.88 2.20", "S 1.58 1.86 -1.06", "S -1.58 1.87 -1.06", "S 1.55 -3.54 -1.03", "S -1.55 -3.54 -1.03", "S -3.09 -0.85 -1.03", "S 3.09 -0.85 -1.03", "W -3.15 0.97 0.51", "W 3.15 0.97 0.51", "W 1.58 3.70 0.49", "W -1.58 3.71 0.50"]}], "search": {"charges_tried": [-3, -2, -1, 0, 1], "r2SCAN_relaxations_in_the_small_cell": 201, "r2SCAN_relaxations_in_the_main_cell": 5, "HSE06_relaxations": 2}, "host_crystal": {"lattice": "measured (Schutte et al., Journal of Solid State Chemistry, 1987, doi:10.1016/0022-4596(87)90057-0), with the atoms relaxed in r²SCAN", "primitive_cell_Å": ["3.1530 0.0000 0.0000", "-1.5765 2.7306 0.0000", "0.0000 0.0000 12.3230"], "atoms_Å": ["W 0.0000 1.8204 3.0808", "W 1.5765 0.9102 9.2423", "S 0.0000 1.8204 7.6779", "S 1.5765 0.9102 4.6451", "S 1.5765 0.9102 1.5164", "S 0.0000 1.8204 10.8066"], "static_permittivity_in_r2SCAN_xx_yy_zz": [13.4, 13.4, 5.8], "supercells": {"small": {"atoms": 72, "nearest_image_Å": 10.9}, "main": {"atoms": 120, "nearest_image_Å": 12.6, "matrix": [[0, -4, 0], [1, 0, 1], [-5, -3, 0]], "k_point": [0.23, 0.27, 0.25]}, "large": {"atoms": 240, "nearest_image_Å": 17.6}}}, "notes_on_the_results": {"notes_with_values_in_HSE06_unless_they_name_another_method": ["Nb_W–O_S(0) has a state whose carrier is too diffuse for this cell (34% of it is on the far half of the atoms), which isn't counted. As the cell gives it, it would be stable by up to 0.09 eV, so a level near that band may be missing.", "Nb_W(0) has a state whose carrier is too diffuse for this cell (35% of it is on the far half of the atoms), which isn't counted. As the cell gives it, it would be stable by up to 0.05 eV, so a level near that band may be missing."]}, "run_times": ["search of many r²SCAN relaxations, four at a time, in the small cell, 8 runs (72 atoms): 569 to 1,100 s each on 16 vCPUs (AMD EPYC).", "r²SCAN relaxation, in the main cell, 12 runs: 48 to 123 s each on 8 vCPUs (AMD EPYC).", "HSE06 band edges, in the primitive cell (6 atoms): 13 s on 32 vCPUs (AMD EPYC).", "r²SCAN band edges, in the primitive cell, 2 runs (6 atoms): 6 to 11 s each on 32 vCPUs (AMD EPYC).", "HSE06 relaxation, in the main cell, 3 runs: 6 to 10 s each on one H100.", "r²SCAN relaxation, in the large cell, 3 runs: 4 to 8 s each on one H100."]}